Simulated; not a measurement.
{"formula": "ZnGa2Se4", "space_group": "I-4", "property": "point defect", "of": {"defect": "Se vacancy"}, "method": {"name": "r²SCAN supercell at one k-point, searched from several starting structures in PBEsol, corrected for its size, and set against HSE06's band edges", "program": "VASP 6.6.1, with our DFT code for the band edges and the permittivity, and pydefect 0.10.1 for the correction", "known_error": "Seven anion vacancies' levels were 0.6 eV from measured ones on average; formation energies were 0.5 eV off for Schottky and Frenkel pairs, nearly all in halides, and a like calculation of neutral oxygen vacancies was 0.8 eV off."}, "notes": ["Charges from +2 to −2 were calculated, in a supercell of 56 atoms whose images lie 11.1 Å apart. There, at one mean-value k-point, away from Γ, VASP relaxed 14 defect structures with PBEsol, and then, with r²SCAN, the best at each charge that the defect held. A relaxation stops, often at its first step in the second functional, once it is predicted to gain under 4 meV more in the first or 8 meV in the second, and that gain is counted. One that runs out of steps may have up to 50 meV left. The size correction (after Kumagai and Oba) uses a static permittivity of 9.6 to 10.1 by axis.", "The remaining notes are on the crystal's structure and ground state.", "The gap in r²SCAN is typically 20 to 30% too narrow, by our tests."], "caution": "Some of these results are doubtful; see the notes after them.", "values": {"host_band_gap_eV": 2.52, "stable_charges": [2, 0, -2], "transition_levels": [{"charges": "+2/0", "above_valence_band_eV": 0.85, "below_conduction_band_eV": 1.67}, {"charges": "0/-2", "above_valence_band_eV": 2.06, "below_conduction_band_eV": 0.46}], "formation_energy_with_fermi_level_at_valence_band_top_eV": {"+2": 0.11, "+1": 1.33, "0": 1.81, "-1": 4.08, "-2": 5.92}, "formation_energy_with_fermi_level_in_mid_gap_eV": 1.81, "growth_for_these_energies": {"favours_the_defect": "most", "chemical_potentials_from_elements_at_0_K_eV": {"Se": -0.93}, "in_equilibrium_with": ["solid ZnSe from the Materials Project", "solid GaSe from the Materials Project"]}, "opposite_growth": {"chemical_potentials_from_elements_at_0_K_eV": {"Se": 0.0}, "in_equilibrium_with": ["elemental Se"], "adds_to_formation_energy_eV": 0.93}, "capture_of_a_carrier": {"charge_before": 2, "captures": "electron", "zero_phonon_line_eV": 1.3, "relaxation_energy_eV": 0.91, "mean_phonon_energy_meV": 10, "huang_rhys_factor": 92.0, "classical_barrier_to_nonradiative_capture_eV": 0.04, "emission_peak_if_radiative_eV": null, "emission_width_at_300_K_eV": null}}, "structure": {"cell": {"a": 5.569, "c": 10.929}, "sites": [["Zn", "2a", 0, 0, 0], ["Ga", "2b", 0, 0, 0.5], ["Ga", "2c", 0, 0.5, 0.25], ["Se", "8g", 0.2362, 0.257, 0.6322]], "relaxed_in": "r²SCAN", "starting_structure": "a calculated one from the Materials Project"}, "ground_state": {"method": "r²SCAN", "program": "our DFT code", "energy_above_hull_meV_per_atom": 0, "magnetic_order": "none"}, "notes_on_the_results": {"notes": ["Aligned by the mean electrostatic potential, HSE06's valence-band top lies 0.28 eV below r²SCAN's, and its conduction-band bottom 0.21 eV above r²SCAN's, whose gap is 2.02 eV with the supercell's settings. Unless it is said below, a deep level stays put while those edges move, so its depth changes by that edge's shift.", "The level (+2/0) takes more than one electron at once (negative U), and there the charge +1 lies 0.37 eV higher. The level (0/−2) takes more than one electron at once (negative U), and there the charge −1 lies 0.22 eV higher.", "At a charge of +2, its 2 nearest Ga (at first 2.42 Å away) move about 0.65 Å outwards, and its nearest Zn (at first 2.47 Å away) moves about 0.65 Å outwards. At a charge of 0, its 2 nearest Ga (at first 2.42 Å away) move about 0.45 Å inwards, and its nearest Zn (at first 2.47 Å away) moves about 0.6 Å outwards. At a charge of −2, one Zn atom nearby moves 1.3 Å towards the site, and then has 2 Ga at 2.46 to 2.53 Å and 2 Se at 2.70 to 2.75 Å.", "At a charge of +2 the defect can capture an electron from the conduction-band bottom, which frees 1.30 eV. The atoms then move, by 7.3 amu^½ Å in mass-weighted distance, and give 0.91 eV to phonons, so the emission peaks at 0.39 eV. Of that relaxation, 0.08 eV is the correction for the cell's size, mostly for the ions' polarisation beyond it. The motion and its forces are only those within the cell. By the forces that set off that motion, the phonons' mean energy is 10 meV, and so the Huang–Rhys factor is 92. That makes the band 0.22 eV wide at half its height in the cold, and 0.52 eV at 300 K. The two states' parabolas cross 0.04 eV up, which is the classical barrier to capture without light. Any error in HSE06's gap passes into these energies. This capture is at the level (+2/+1), 1.22 eV above the valence-band top and 1.30 eV below the conduction-band bottom. That isn't among the levels above, since the state at a charge of +1 misses being stable by 0.37 eV where it comes nearest. In that state, with one unpaired electron and 46% of the atoms' spin on one Ga, its 2 nearest Ga (at first 2.42 Å away) move by up to 0.5 Å outwards and 0.2 Å inwards, and its nearest Zn (at first 2.47 Å away) moves about 0.55 Å outwards. Stiff modes rule the phonons' mean energy, so the Huang–Rhys factor is a lower bound. By these energies so much of what the capture frees goes to phonons that it would hardly give light, so its peak and width are only for information. In our tests in GaN, this method's emission peaks were 0.15 to 0.9 eV too low.", "Only the nearest neighbours are listed, so longer bonds may be left out. HSE06 often makes so wide a gap too narrow, by a few tenths of an eV or, in the widest, by over 2 eV, so levels may lie further from one edge or both than is given, and one just inside the true gap may be missed. The edges' error also passes into the formation energies of charged states, and of those with a shallow or localised carrier."]}, "run_times": {"this_property": ["Our DFT code, r²SCAN single point (7 atoms, 4×4×4 k-mesh): 7 s on 4 vCPUs (AMD EPYC).", "Our DFT code, HSE06 single point with band energies (7 atoms, 4×4×4 k-mesh, bands at 2 k-points): 37 s on 16 vCPUs (AMD EPYC).", "Our DFT code, r²SCAN single point with band energies (7 atoms, 128 k-points, bands at 4 k-points): 13 s on 4 vCPUs (AMD EPYC).", "Our DFT code, r²SCAN DFPT Γ-point phonons, permittivity and Born charges with their ground state (7 atoms, 5×5×5 k-mesh, further k-points of its own for the field's response): 41 s on 16 vCPUs (AMD EPYC).", "pydefect, finite-size charge corrections, 16 runs: 2 to 3 s each on 4 vCPUs, summing to 34 s.", "Its runs, timed or not, include those on the perfect crystal, and any on an element, but not those behind its hull of competing phases."]}}